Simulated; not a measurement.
{"formula": "La2PtCu3As4", "space_group": "P-4m2", "property": "electric field gradients and quadrupole couplings", "method": {"name": "r²SCAN", "program": "dft", "known_error": "In our tests on 74 crystals, 83 quadrupole couplings of various elements lay typically 10% from the measured ones, and within 25% four times in five, though small ones can be far off."}, "notes": ["The gradients are for atoms at rest. Vzz is the tensor's principal value of largest size. A coupling is the size of eQVzz/h, for the isotope's tabulated quadrupole moment Q (Stone, IAEA, INDC(NDS)-0833, 2021). A site's number counts its element's sites in the structure's order.", "Spin–orbit coupling is left out, which can move the gradients at and beside Pt. In our tests it moved some heavy elements' by next to nothing, and Bi's in Bi₂Se₃ by over half."], "caution": "Some of these results are doubtful; see the notes after them.", "structure": {"cell": {"a": 4.381, "c": 9.755}, "sites": [["La", "2g", 0, 0.5, 0.2475], ["Pt", "1a", 0, 0, 0], ["Cu", "1b", 0.5, 0.5, 0], ["Cu", "2g", 0, 0.5, 0.6181], ["As", "1c", 0.5, 0.5, 0.5], ["As", "1d", 0, 0, 0.5], ["As", "2g", 0, 0.5, 0.8638]], "relaxed_in": "r²SCAN", "starting_structure": "a calculated one from the Alexandria database"}, "values": {"sites": {"La": {"Vzz_1e21_V_per_m2": 2.2, "asymmetry": 0.33, "isotope": "139La", "quadrupole_coupling_size_MHz": 11.0, "highest_NQR_line_MHz": 2.32}, "Pt": {"Vzz_1e21_V_per_m2": null}, "Cu1": {"Vzz_1e21_V_per_m2": 0.67, "asymmetry": 0.0, "Vzz_axis": "along c", "isotope": "63Cu", "quadrupole_coupling_size_MHz": 3.55, "highest_NQR_line_MHz": 1.78}, "Cu2": {"Vzz_1e21_V_per_m2": -1.03, "asymmetry": 0.07, "Vzz_axis": "along c (towards a neighbouring As)", "isotope": "63Cu", "quadrupole_coupling_size_MHz": 5.48, "highest_NQR_line_MHz": 2.74}, "As1": {"Vzz_1e21_V_per_m2": -16.1, "asymmetry": 0.0, "isotope": "75As", "quadrupole_coupling_size_MHz": 121, "highest_NQR_line_MHz": 60.4}, "As2": {"Vzz_1e21_V_per_m2": -15.9, "asymmetry": 0.0, "isotope": "75As", "quadrupole_coupling_size_MHz": 119, "highest_NQR_line_MHz": 59.6}, "As3": {"Vzz_1e21_V_per_m2": -2.32, "asymmetry": 0.13, "isotope": "75As", "quadrupole_coupling_size_MHz": 17.5, "highest_NQR_line_MHz": 8.76}}}, "ground_state": {"method": "r²SCAN", "program": "dft", "energy_above_hull_meV_per_atom": 108, "magnetic_order": "none"}, "notes_on_the_results": {"notes": ["In 10²¹ V/m², Vzz comes out as −1.62 (asymmetry 0.00) at Pt. That isn't given as a value, since it's what is left of large parts that cancel, on which our codes have disagreed.", "By Löwdin's projections, Cu1's d orbitals hold 9.75 electrons, and dxy + dx²−y² − (dxz + dyz)/2 − dz² is +0.02, with z along the axis of Vzz; Cu2's d orbitals hold 9.69 electrons, and dxy + dx²−y² − (dxz + dyz)/2 − dz² is 0.00, with z along the axis of Vzz. These counts move charge from anions to cations, so they compare only between sites with like neighbours, and to about 0.03 electron. A positive imbalance makes Vzz more positive, but uneven p orbitals, which aren't counted, often outweigh it.", "At La, As1, As2 and As3, a coarser mesh of k-points may change the gradient by up to a quarter, or by 0.04 × 10²¹ V/m² where it is small."]}, "run_times": {"this_property": ["r²SCAN single point with electric field gradients (10 atoms, 2,028 k-points): 36 s on 16 vCPUs (AMD EPYC).", "r²SCAN single point with electric field gradients (10 atoms, 968 k-points): 69 s on 4 vCPUs (AMD EPYC).", "r²SCAN single point (10 atoms, 486 k-points): 59 s on 4 vCPUs (AMD EPYC).", "Together these used 18 vCPU-minutes."]}}